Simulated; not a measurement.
{"material": "amorphous SiO₂/largely crystalline HfO₂ with an oxide layer of 50% Ca and 50% Sr", "family": "dipole layers between amorphous silica and largely crystalline hafnia", "design": {"dopant": "Sr", "codopant": "Ca", "share": 50}, "added_cations_1e14_per_cm2": {"Ca": 3.63, "Sr": 3.63}, "method": "Learned potentials made this structure. NEP89 quenched the two films, and PET-MAD relaxed them, and then, with every mass set to 25 u, melted the middle of the stack at 5000 K, held it at 3200 K for 4.5 ps, cooled it to 1400 K in 9 ps and then to 100 K, and relaxed it. r²SCAN at 500 eV (PAW, Γ point, dipole correction) then relaxed it for up to 12 steps, towards 0.12 eV/Å. Atoms tagged 0 stayed where the potentials put them, and those tagged 2 moved as one body. The undoped stacks' and crystalline oxides' values were calculated beforehand in the DFT code, with the same PAW files. A threshold shift is the vacuum step of a blank, which is the same stack with a layer of HfO₂, less this stack's.", "check_against_measurements": "This method missed its check: for six elements, differences between mean shifts were 0.32 V off, where 0.25 was allowed and predicting no change gives 0.44. That supports a large change's direction, and not its size. The other quantities are unchecked. No measured shift was compared for Ca. Measured with Sr alone, in other stacks: the most negative of five caps of unknown dose (Kirsch et al., Applied Physics Letters, 2008), whose shifts were 0.25 to 0.6 V in size (Sivasubramani et al., VLSI Symposium 2007).", "limits": "There is no silicon channel, gate metal or fixed charge, and the layer was put at the interface by hand. The potentials have no explicit long-range electrostatics. PET-MAD's energies favour large dipoles more than r²SCAN's do, so it probably exaggerates differences between layers. The slab's free faces can set its gap. The melt's height is fixed by an assumed volume for each oxide, which the added thickness mostly repeats.", "note": "This is one small glass. Its step scatters from glass to glass by 0.6 to 1.2 V, depending on the layer, so only the mean of many is a prediction. A state's shares are as the DFT code divides it among the atoms, and another division would give other shares.", "zero_of_the_shifts": "The blank only adds HfO₂ to HfO₂, which should shift nothing, yet its vacuum step lies 0.26 ± 0.05 V from that of the stack with no layer, for an unknown cause. So the zero of these shifts is unsure by about that much, and those from the blank were mostly more negative than the measured ones.", "threshold_shift_of_all_cells_V": {"mean": -1.178, "standard_error": 0.075, "cells": 127, "mean_from_the_stack_with_no_layer": -0.917}, "r2SCAN": {"vacuum_step_hafnia_less_silica_eV": -1.703, "slab_gap_eV": 3.675, "highest_filled_state_shares": {"O": 0.94, "Si": 0.04, "Hf": 0.0, "Sr": 0.01, "Ca": 0.01}, "lowest_empty_state_shares": {"O": 0.38, "Si": 0.0, "Hf": 0.61, "Sr": 0.0, "Ca": 0.0}, "threshold_shift_V": 0.008, "largest_force_left_eV_per_angstrom": 0.042, "dopants": {"Ca": {"effective_coordination_number": 4.37, "oxygen_bond_angstrom": 2.28, "share_of_its_oxygens_on_Si": 0.76, "share_of_its_oxygens_on_Hf": 0.24}, "Sr": {"effective_coordination_number": 5.56, "oxygen_bond_angstrom": 2.532, "share_of_its_oxygens_on_Si": 0.84, "share_of_its_oxygens_on_Hf": 0.32}}, "Si_O_Si_bridges": 38, "oxygens_on_one_Si": 20, "O_O_bonds": 0}, "structure_from_the_learned_potentials": {"cell_angstrom": [10.5, 10.5, 29.0], "elements": "O O O O O Si Si O O O O O O O Si O O Si O O O Si Si Si Si O O Si O O O Si O Si O O O O O O O Si O O O Si O Si O O Si Si O O Si O Si O O Si Si O O O Si O Si O O Si O Si O O O O Hf Hf O Hf Hf O O O O O O O O Hf O O Hf Hf O Hf O Hf Hf O O O Hf O Hf Hf O Hf O Hf O O O O Hf O Hf Hf O Hf O Hf O Hf O O O O O O O O O O O O O O O Hf Hf Hf O O Sr O Sr Ca Ca O O O Sr O Ca Ca Sr O O O", "tags": "0001000011000001111000010111010011111001001001101011111011010011100111102112122122111112222121222111112112221121221212221112111222121122212121121111111111111111", "positions_angstrom": [[8.595, 2.858, 5.34], [7.49, 2.323, 7.651], [4.572, 2.184, 7.935], [3.03, 2.38, 14.308], [8.938, 7.068, 8.592], [7.246, 3.088, 6.242], [4.482, 1.883, 6.346], [7.182, 4.684, 6.524], [7.684, 3.25, 11.833], [4.088, 0.401, 9.92], [0.291, 10.341, 8.005], [3.583, 8.041, 5.888], [9.866, 8.601, 6.299], [5.073, 6.066, 6.453], [10.054, 2.414, 5.943], [10.127, 4.206, 11.736], [2.094, 9.425, 10.585], [4.799, 1.793, 9.524], [4.029, 2.772, 10.607], [5.875, 2.416, 5.662], [7.478, 7.368, 6.49], [3.532, 6.531, 6.493], [8.811, 2.454, 8.573], [3.781, 1.998, 15.675], [6.568, 6.095, 7.027], [8.812, 3.763, 9.465], [1.215, 1.043, 11.842], [9.586, 7.47, 16.448], [2.935, 6.519, 8.013], [3.621, 5.135, 9.89], [10.207, 0.818, 5.605], [3.209, 9.513, 6.476], [6.53, 6.374, 15.681], [0.865, 10.015, 11.462], [0.474, 9.242, 12.808], [2.237, 4.106, 11.873], [8.98, 1.152, 9.476], [2.65, 5.409, 5.679], [6.499, 6.269, 8.648], [6.314, 1.752, 10.134], [4.184, 0.282, 6.101], [2.167, 3.931, 6.22], [1.07, 5.511, 9.911], [8.343, 9.506, 8.118], [10.048, 2.59, 7.553], [7.701, 6.796, 9.648], [4.841, 4.926, 12.207], [9.527, 10.202, 9.015], [8.086, 5.708, 10.849], [0.786, 3.398, 5.516], [3.765, 4.27, 11.238], [3.369, 9.453, 16.041], [10.056, 9.622, 10.432], [4.358, 8.274, 10.269], [0.99, 5.161, 11.524], [2.064, 4.099, 7.854], [3.443, 9.384, 9.679], [5.194, 0.883, 18.069], [1.741, 9.798, 5.881], [8.677, 4.21, 10.988], [8.673, 8.107, 7.323], [3.147, 9.31, 8.078], [0.957, 6.34, 12.536], [6.628, 7.992, 13.531], [7.024, 7.796, 15.053], [3.262, 2.797, 5.815], [2.335, 5.307, 8.925], [7.241, 8.005, 10.543], [7.754, 0.558, 12.253], [6.87, 1.766, 11.705], [6.653, 9.108, 15.969], [0.245, 10.005, 6.415], [3.816, 2.656, 23.593], [1.984, 0.898, 19.044], [3.039, 2.374, 17.073], [1.374, 2.655, 23.653], [8.851, 0.894, 19.53], [2.523, 4.405, 23.228], [9.024, 7.904, 21.639], [0.949, 9.753, 18.311], [10.435, 6.154, 22.129], [9.064, 9.66, 23.589], [3.243, 6.216, 18.31], [10.17, 6.228, 19.906], [5.256, 4.477, 17.987], [2.088, 8.465, 19.2], [10.094, 1.049, 17.949], [9.064, 2.659, 23.592], [6.622, 2.657, 23.646], [2.522, 0.904, 23.227], [6.303, 0.907, 21.828], [4.911, 6.189, 20.129], [7.769, 4.406, 23.22], [3.848, 4.612, 19.448], [1.374, 9.653, 23.652], [10.437, 2.656, 22.123], [9.026, 0.913, 21.635], [1.191, 2.544, 17.955], [3.872, 0.887, 19.562], [7.552, 1.2, 17.152], [10.104, 4.013, 17.907], [7.628, 2.614, 19.444], [2.523, 7.903, 23.229], [4.872, 9.674, 19.966], [9.011, 2.602, 16.541], [5.185, 6.157, 22.119], [6.299, 4.407, 21.829], [7.77, 7.906, 23.221], [5.332, 2.61, 15.842], [6.148, 2.649, 17.893], [3.776, 0.907, 21.641], [8.424, 2.619, 14.718], [6.623, 6.157, 23.645], [3.816, 9.659, 23.599], [8.79, 7.707, 19.457], [3.774, 7.911, 21.642], [3.981, 7.82, 19.255], [7.772, 0.907, 23.219], [1.051, 0.906, 21.837], [10.438, 9.654, 22.122], [7.715, 9.648, 19.211], [8.938, 4.268, 19.526], [10.168, 2.59, 20.055], [5.185, 2.656, 22.12], [7.646, 5.902, 19.551], [8.717, 7.902, 15.128], [4.785, 2.685, 19.861], [1.049, 4.407, 21.842], [1.376, 6.154, 23.66], [3.819, 6.157, 23.596], [0.459, 6.801, 16.046], [6.624, 9.657, 23.647], [9.871, 8.563, 17.678], [10.133, 9.674, 20.003], [9.021, 4.413, 21.637], [3.772, 4.411, 21.639], [9.064, 6.156, 23.6], [2.025, 3.99, 19.065], [1.051, 7.901, 21.84], [6.215, 9.659, 17.832], [5.185, 9.658, 22.123], [6.67, 5.899, 17.678], [7.614, 4.009, 17.209], [6.301, 7.908, 21.83], [6.731, 0.702, 14.619], [5.645, 1.933, 12.772], [6.273, 4.083, 14.029], [1.1, 5.942, 18.096], [5.413, 7.198, 11.705], [6.059, 7.702, 18.348], [4.117, 0.362, 15.543], [3.42, 8.41, 14.857], [0.497, 2.547, 13.623], [1.832, 9.788, 16.512], [1.441, 7.725, 14.138], [3.443, 1.263, 12.365], [8.62, 8.795, 12.303], [8.62, 6.63, 17.46], [4.163, 9.055, 17.454], [0.466, 2.556, 16.039]]}, "structure_after_r2SCAN": {"cell_angstrom": [10.5, 10.5, 29.0], "elements": "O O O O O Si Si O O O O O O O Si O O Si O O O Si Si Si Si O O Si O O O Si O Si O O O O O O O Si O O O Si O Si O O Si Si O O Si O Si O O Si Si O O O Si O Si O O Si O Si O O O O Hf Hf O Hf Hf O O O O O O O O Hf O O Hf Hf O Hf O Hf Hf O O O Hf O Hf Hf O Hf O Hf O O O O Hf O Hf Hf O Hf O Hf O Hf O O O O O O O O O O O O O O O Hf Hf Hf O O Sr O Sr Ca Ca O O O Sr O Ca Ca Sr O O O", "tags": "0001000011000001111000010111010011111001001001101011111011010011100111102112122122111112222121222111112112221121221212221112111222121122212121121111111111111111", "positions_angstrom": [[8.595, 2.858, 5.34], [7.49, 2.323, 7.651], [4.572, 2.184, 7.935], [2.733, 2.17, 14.171], [8.938, 7.068, 8.592], [7.246, 3.088, 6.242], [4.482, 1.883, 6.346], [7.182, 4.684, 6.524], [7.586, 3.192, 11.806], [4.025, 0.39, 9.924], [0.291, 10.341, 8.005], [3.583, 8.041, 5.888], [9.866, 8.601, 6.299], [5.073, 6.066, 6.453], [10.054, 2.414, 5.943], [10.034, 4.129, 11.684], [2.067, 9.389, 10.607], [4.737, 1.779, 9.509], [3.908, 2.752, 10.559], [5.875, 2.416, 5.662], [7.478, 7.368, 6.49], [3.532, 6.531, 6.493], [8.811, 2.454, 8.573], [3.459, 1.723, 15.524], [6.568, 6.095, 7.027], [8.727, 3.775, 9.441], [1.078, 1.022, 11.671], [9.227, 7.157, 16.254], [2.935, 6.519, 8.013], [3.592, 5.163, 9.935], [10.207, 0.818, 5.605], [3.209, 9.513, 6.476], [6.204, 6.14, 15.444], [0.784, 9.963, 11.415], [0.388, 9.272, 12.808], [2.127, 4.133, 11.859], [9.004, 1.159, 9.49], [2.65, 5.409, 5.679], [6.499, 6.269, 8.648], [6.252, 1.738, 10.094], [4.184, 0.282, 6.101], [2.167, 3.931, 6.22], [1.023, 5.475, 9.858], [8.343, 9.506, 8.118], [10.048, 2.59, 7.553], [7.701, 6.794, 9.635], [4.744, 4.813, 12.234], [9.527, 10.202, 9.015], [8.004, 5.688, 10.857], [0.786, 3.398, 5.516], [3.66, 4.226, 11.243], [3.039, 9.166, 15.87], [10.005, 9.532, 10.402], [4.324, 8.26, 10.255], [0.858, 5.134, 11.46], [2.064, 4.099, 7.854], [3.407, 9.365, 9.675], [4.858, 0.58, 17.886], [1.741, 9.798, 5.881], [8.567, 4.175, 10.972], [8.673, 8.107, 7.323], [3.147, 9.31, 8.078], [0.678, 6.362, 12.397], [6.368, 7.946, 13.36], [6.696, 7.584, 14.863], [3.262, 2.797, 5.815], [2.335, 5.307, 8.925], [7.214, 8.007, 10.498], [7.651, 0.478, 12.194], [6.78, 1.7, 11.663], [6.33, 8.838, 15.847], [0.245, 10.005, 6.415], [3.398, 2.329, 23.371], [1.628, 0.538, 18.815], [2.716, 2.078, 16.934], [0.957, 2.328, 23.431], [8.481, 0.569, 19.295], [2.106, 4.078, 23.006], [8.606, 7.577, 21.417], [0.581, 9.418, 18.076], [10.018, 5.827, 21.907], [8.647, 9.333, 23.367], [2.89, 5.887, 18.063], [9.778, 5.901, 19.696], [4.898, 4.166, 17.773], [1.655, 8.068, 18.952], [9.755, 0.711, 17.736], [8.646, 2.332, 23.37], [6.205, 2.33, 23.424], [2.105, 0.577, 23.005], [5.886, 0.58, 21.606], [4.506, 5.863, 19.911], [7.352, 4.079, 22.998], [3.472, 4.286, 19.216], [0.956, 9.326, 23.43], [10.019, 2.329, 21.901], [8.609, 0.586, 21.413], [0.835, 2.23, 17.79], [3.504, 0.561, 19.339], [7.241, 0.883, 17.034], [9.739, 3.712, 17.71], [7.263, 2.314, 19.266], [2.105, 7.576, 23.007], [4.49, 9.346, 19.76], [8.678, 2.294, 16.378], [4.767, 5.83, 21.897], [5.882, 4.08, 21.607], [7.353, 7.579, 22.999], [5.021, 2.286, 15.695], [5.796, 2.343, 17.719], [3.358, 0.58, 21.419], [8.09, 2.337, 14.577], [6.206, 5.83, 23.423], [3.399, 9.332, 23.377], [8.407, 7.382, 19.25], [3.357, 7.584, 21.42], [3.57, 7.488, 19.047], [7.355, 0.58, 22.997], [0.634, 0.579, 21.615], [10.021, 9.327, 21.9], [7.341, 9.294, 19.054], [8.552, 3.966, 19.312], [9.795, 2.26, 19.824], [4.768, 2.329, 21.898], [7.251, 5.599, 19.324], [8.39, 7.64, 14.939], [4.402, 2.366, 19.652], [0.632, 4.08, 21.62], [0.958, 5.827, 23.438], [3.401, 5.83, 23.374], [0.098, 6.49, 15.854], [6.206, 9.33, 23.425], [9.481, 8.257, 17.473], [9.772, 9.375, 19.778], [8.603, 4.085, 21.414], [3.354, 4.084, 21.417], [8.647, 5.829, 23.378], [1.635, 3.699, 18.88], [0.634, 7.574, 21.618], [5.841, 9.343, 17.695], [4.767, 9.33, 21.901], [6.286, 5.604, 17.446], [7.254, 3.718, 17.012], [5.883, 7.581, 21.608], [6.418, 0.406, 14.449], [5.501, 1.813, 12.674], [6.057, 3.876, 14.027], [0.738, 5.642, 17.895], [5.364, 7.008, 11.528], [5.624, 7.374, 18.122], [3.742, 0.084, 15.358], [3.221, 8.068, 14.756], [0.241, 2.339, 13.483], [1.452, 9.415, 16.25], [1.188, 7.603, 14.086], [3.282, 1.157, 12.202], [8.532, 8.715, 12.284], [8.246, 6.312, 17.246], [3.754, 8.835, 17.33], [0.14, 2.255, 15.883]]}, "run_times": ["melt and quench of 2 cells with the learned potential PET-MAD, 64 runs (160 atoms): 1,929 to 5,325 s each on 4 vCPUs (AMD EPYC, Intel Xeon).", "r²SCAN relaxation, 127 runs (160 atoms): 106 to 887 s each on 16 vCPUs (AMD EPYC, Intel Xeon).", "HSE06 single point, 4 runs (160 atoms): 398 to 723 s each on 16 vCPUs (AMD EPYC, Intel Xeon)."]}